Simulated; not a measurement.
{"formula": "CsScTe3O8", "space_group": "P-1", "property": "relaxed structure and formation energy", "method": {"name": "r²SCAN", "program": "our DFT code", "known_error": "On oxides and halides in our tests, it missed measured formation enthalpies by 0.07 eV per atom and volumes by 1% on average. Its competing phases and elements may have used any of our builds. Put on one zero, their energies agreed within 0.13 meV per atom in nine of ten, but about one magnetic run in fifty ended in another state."}, "notes": ["A learned potential took the relaxation's first steps, and DFT finished it. No distortion of lower symmetry was looked for, except any that an order of spins or orbitals brings, so the crystal may be unstable against one.", "The values with spin–orbit coupling rest on a further run, with no atom moved. All the others leave it out. In our tests on six compounds, our DFT code and VASP differed by 0.01 eV per atom on average in the coupling's effect on the formation energy.", "The hull is built from a list of measured and predicted phases of these elements, in the same method. Most of those were relaxed by a learned potential and then loosely by DFT, which in a few left the potential's cell as it was.", "In our tests the cohesive energies of 22 transition metals missed by 0.4 eV per atom on average, and a compound carries its elements' errors in proportion.", "A label such as Sc1 counts that element's sites, in the structure's order.", "The formation energy is relative to bcc Cs, hcp Sc (ferromagnetic in r²SCAN, unlike the real metal; the moments lower that metal by about 40 meV per Sc atom), trigonal Te and O₂ molecules.", "Our list of phases has no other structure of this formula, so none was compared.", "The gap in r²SCAN is typically 20 to 30% too narrow, by our tests."], "structure": {"cell": {"a": 5.813, "b": 7.789, "c": 11.317, "alpha": 79.83, "beta": 89.37, "gamma": 69.89}, "sites": [["Cs", "2i", 0.1793, 0.6135, 0.3372], ["Sc", "1a", 0, 0, 0], ["Sc", "1f", 0.5, 0, 0.5], ["Te", "2i", 0.0704, 0.8293, 0.6518], ["Te", "2i", 0.2187, 0.5143, 0.9203], ["Te", "2i", 0.4882, 0.0238, 0.1665], ["O", "2i", 0.1125, 0.4686, 0.1017], ["O", "2i", 0.1652, 0.7627, 0.9245], ["O", "2i", 0.17, 0.2176, 0.4305], ["O", "2i", 0.2314, 0.1251, 0.8989], ["O", "2i", 0.2279, 0.5787, 0.7339], ["O", "2i", 0.2771, 0.8978, 0.1418], ["O", "2i", 0.2918, 0.8202, 0.5312], ["O", "2i", 0.4225, 0.0722, 0.6702]], "relaxed_in": "r²SCAN", "before_relaxation": {"source": "a guess, made by putting other elements into another crystal's structure, and relaxing or resizing it with learned potentials", "space_group": "P-1", "cell": {"a": 5.827, "b": 7.859, "c": 11.31, "alpha": 79.49, "beta": 89.34, "gamma": 69.73}, "sites": [["Cs", "2i", 0.1784, 0.6126, 0.3356], ["Sc", "1a", 0, 0, 0], ["Sc", "1f", 0.5, 0, 0.5], ["Te", "2i", 0.0649, 0.8318, 0.6487], ["Te", "2i", 0.2174, 0.5177, 0.9193], ["Te", "2i", 0.4837, 0.0277, 0.1625], ["O", "2i", 0.1125, 0.4701, 0.1021], ["O", "2i", 0.1591, 0.7665, 0.9216], ["O", "2i", 0.1713, 0.2213, 0.4334], ["O", "2i", 0.23, 0.1231, 0.8985], ["O", "2i", 0.2299, 0.5818, 0.7324], ["O", "2i", 0.2807, 0.8943, 0.1402], ["O", "2i", 0.2842, 0.8267, 0.5258], ["O", "2i", 0.4279, 0.0611, 0.6722]]}}, "values": {"formation_energy_eV_per_atom": -1.788, "energy_above_hull_meV_per_atom": 0, "cohesive_energy_eV_per_atom": 4.42, "band_gap_eV": 3.53, "gap_is_direct": false, "least_direct_gap_eV": 3.56, "density_g_per_cm3": 4.84, "volume_Å3_per_atom": 18.19, "magnetic_order": "none", "formation_energy_with_spin_orbit_eV_per_atom": -1.776, "band_gap_with_spin_orbit_eV": 3.5, "least_direct_gap_with_spin_orbit_eV": 3.53, "dimensions_of_bonding": 3, "is_polar": false, "nearest_neighbours_Å": {"Te–O": 1.86, "Sc–O": 2.09, "Cs–O": 3.04}, "neighbours": {"Cs": "10 O at 3.04 to 3.78 Å [1 more O at 3.90 Å]", "Sc1 and Sc2": "6 O at 2.09 to 2.13 Å [ScO₆ octahedron]", "Te1 and Te3": "3 O at 1.86 to 1.91 Å [TeO₃ trigonal pyramid]", "Te2": "4 O at 1.86 to 2.14 Å", "O1": "2 Te at 1.90 and 2.14 Å (102° apart) and 1 Cs at 3.15 Å", "O2": "1 Te at 1.86 Å and 1 Sc at 2.09 Å (Te–O–Sc 150°)", "O3 and O7": "1 Te at 1.86 Å, 1 Sc at 2.12 to 2.13 Å (Te–O–Sc 121 to 123°) and 2 Cs (1 at 3.10 to 3.14 and 1 at 3.47 to 3.78 Å)", "O4 and O8": "1 Te at 1.87 to 1.88 Å, 1 Sc at 2.10 to 2.13 Å (Te–O–Sc 120 to 141°) and 1 Cs at 3.44 to 3.50 Å", "O5": "2 Te at 1.91 and 2.08 Å (120° apart) and 2 Cs at 3.38 and 3.40 Å", "O6": "1 Te at 1.87 Å, 1 Sc at 2.13 Å (Te–O–Sc 122°) and 1 Cs at 3.04 Å"}, "shortest_distances_of_other_pairs_Å": {"Cs–Te": 4.1}, "lowest_mixture_of_other_formulas": [{"formula": "Cs2Te4O9", "space_group": "I-42d", "share_of_atoms": 0.577, "formation_energy_eV_per_atom": -1.327, "structure_is_from": "the Materials Project"}, {"formula": "Sc2Te5O13", "space_group": "P-1", "share_of_atoms": 0.256, "formation_energy_eV_per_atom": -1.791, "structure_is_from": "the Materials Project"}, {"formula": "Sc6TeO12", "space_group": "R-3", "share_of_atoms": 0.162, "formation_energy_eV_per_atom": -3.33, "structure_is_by_analogy": true}, {"formula": "Te", "share_of_atoms": 0.004}], "energy_above_that_mixture_meV_per_atom": -23}, "notes_on_the_results": {"notes": ["Through its 6 O, each Sc shares corners with 6 Te. Through its 3 O, Te1 shares corners with 2 Sc and 1 Te (Te–O–Te 120°). Through its 4 O, Te2 shares an edge with 1 Te, and corners with 1 Sc and 1 Te (Te–O–Te 120°). Through its 3 O, Te3 shares corners with 3 Sc. That count leaves out Cs.", "The relaxed crystal is itself among the listed phases, one built by analogy with a form of CsInTe₃O₈.", "No moments survive from a start with parallel spins.", "The band gap is indirect, from the zone-boundary point k = (0, 0.5, 0) to a point near k = (0.51, 0.36, 0.38). The least direct gap lies at the zone-boundary point k = (0.5, 0.5, 0.5). Here k is in the reciprocal axes of the conventional cell."]}, "run_times": {"relaxation_and_ground_state": ["The learned potential PET-MAD, first guess at the structure, which DFT may not use (26 atoms): 16 s on 4 vCPUs (Intel Xeon).", "Our DFT code, r²SCAN single point, 2 runs (26 atoms): 14 s (24 k-points, spin-polarised) and 21 s (100 k-points) on 16 vCPUs (Intel Xeon).", "Our DFT code, r²SCAN single point (26 atoms, 18 k-points): 11 s on 4 vCPUs (Intel Xeon).", "Our DFT code, r²SCAN relaxation (26 atoms, 24 k-points, 8 steps): 23 s on 16 vCPUs (Intel Xeon).", "Our DFT code, r²SCAN single point with band energies, 3 runs (26 atoms, 24 k-points): from 14 s (bands at 53 k-points) to 22 s (bands at 30 k-points) on 16 vCPUs (Intel Xeon), summing to 57 s.", "Our DFT code, r²SCAN+SOC single point with band energies (26 atoms, 18 k-points, bands at 13 k-points): 25 s on 16 vCPUs (Intel Xeon).", "Together these used 39 vCPU-minutes."]}}